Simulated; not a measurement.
{"formula": "La4RuGe3", "space_group": "Pmm2", "property": "Mössbauer parameters", "of": {"nucleus": "99Ru"}, "method": {"name": "r²SCAN", "program": "dft", "known_error": "In our tests its isomer shifts missed 11 measured ones by 0.06 mm/s on average, of a range of 1.9."}, "notes": ["The parameters are for atoms at rest. Velocities are for the γ ray of 89.4 keV. The coupling is eQVzz, for the excited level's tabulated quadrupole moment Q of +231 mb (Stone, IAEA, INDC(NDS)-0833, 2021).", "The hyperfine field rests on the calculated magnetic order, leaves out its orbital and dipolar parts, which can be as large, and isn't given as a value. In our tests on two oxides, with parallel spins, it was 0.9 and 2.9 times the measured one.", "The isomer shift is against Ru metal, from the density at the nucleus by a straight line that is fitted to the measured shifts of 11 sites. Four of those are complex ions, which we calculated in salts of our own choice. We haven't compared this nucleus's calculated couplings with measured ones.", "The gradients are those of the magnetic state, whose order, uneven filling of the orbitals or slight distortion can give a site a gradient or an asymmetry that the structure's symmetry forbids.", "The remaining notes are on the crystal's structure and ground state.", "r²SCAN can give a metal moments that are too large, or that the real one lacks, and can choose the wrong order."], "caution": "The crystal's structure or ground state is in some doubt; see the notes after the results.", "values": {"sites": {"Ru": {"isomer_shift_mm_per_s": -0.49, "quadrupole_coupling_mm_per_s": -1.18, "Vzz_1e21_V_per_m2": -15.2, "asymmetry": 0.53, "Vzz_axis": "along a", "contact_hyperfine_field_T": null}}}, "structure": {"cell": {"a": 4.23, "b": 4.562, "c": 10.834}, "sites": [["La", "1a", 0, 0, 0], ["La", "1b", 0, 0.5, 0.4546], ["La", "1c", 0.5, 0, 0.687], ["La", "1d", 0.5, 0.5, 0.1877], ["Ru", "1a", 0, 0, 0.2209], ["Ge", "1b", 0, 0.5, 0.7524], ["Ge", "1c", 0.5, 0, 0.3839], ["Ge", "1d", 0.5, 0.5, 0.9019]], "relaxed_in": "r²SCAN", "starting_structure": "a calculated one from the Alexandria database"}, "ground_state": {"method": "r²SCAN", "program": "dft", "energy_above_hull_meV_per_atom": 109, "magnetic_order": "antiferromagnetic", "kind_of_order_is_decided_in_this_method": false}, "notes_on_the_results": {"notes": ["At Ru the calculation gives a contact hyperfine field of size 0.2 T.", "By Löwdin's projections, Ru's d orbitals hold 7.53 electrons, and dxy + dx²−y² − (dxz + dyz)/2 − dz² is −0.07, with z along the axis of Vzz. These counts move charge from anions to cations, so they compare only between sites with like neighbours, and to about 0.03 electron. A positive imbalance makes Vzz more positive, but uneven p orbitals, which aren't counted, often outweigh it.", "The remaining notes are on the crystal's structure and ground state.", "The crystal's relaxation moved far from the starting structure.", "The magnetic order is undecided, since the lowest states are too close to rank with confidence."]}, "run_times": {"this_property": ["r²SCAN single point with electric field gradients, 2 runs (16 atoms, spin-polarised): 91 s (216 k-points) and 2.7 min (440 k-points) on 16 vCPUs (AMD EPYC).", "r²SCAN single point (16 atoms, 216 k-points, spin-polarised): 2.4 min on 16 vCPUs (AMD EPYC).", "Together these used 1.8 vCPU-hours."]}}